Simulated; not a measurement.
{"formula": "Ca10AlTi8TaSi10O50", "space_group": "P-1", "property": "Bader charges", "method": {"name": "r²SCAN, with Bader's analysis of the density", "program": "our DFT code", "known_error": "In our tests on over 100 crystals, our DFT code's and VASP's mean charges of an element differed by 0.01 e in the median, and by about 0.3 e at most, in perchlorates, where our DFT code's match a calculation with all the electrons."}, "notes": ["Sites are numbered by element in the order of the structure's list, and are given only where an element's atoms differ by 0.05 e or more.", "A Bader charge is not an oxidation state: in a salt it's usually smaller, and in an alloy it also counts how the atoms share the space.", "Our own script averages the atoms' charges, and gives any maximum of the density on a bond between two like atoms of a non-metal or metalloid to those atoms.", "The values leave out spin–orbit coupling.", "The remaining notes are on the crystal's structure and ground state.", "In a wide-gap oxide of Ti, V, Nb, Ta, Mo or W, the gap in r²SCAN is typically 0 to 15% below the measured edge of absorption, by our tests."], "values": {"mean_charges_e": {"Ca": 1.64, "Al": 2.61, "Ti": 2.4, "Ta": 3.07, "Si": 3.31, "O": -1.49}, "charges_of_unlike_sites_e": {"O1": -1.4, "O2": -1.54, "O3": -1.55, "O4": -1.53, "O5": -1.54, "O6": -1.53, "O7": -1.53, "O8": -1.66, "O9": -1.55, "O10": -1.2, "O11": -1.2, "O12": -1.55, "O13": -1.55, "O14": -1.53, "O15": -1.66, "O16": -1.53, "O17": -1.53, "O18": -1.55, "O19": -1.54, "O20": -1.2, "O21": -1.2, "O22": -1.55, "O23": -1.55, "O24": -1.53, "O25": -1.53}, "mean_basin_volumes_Å3": {"Ca": 11.9, "Al": 3.2, "Ti": 6.7, "Ta": 8.8, "Si": 2.8, "O": 14.1}}, "structure": {"cell": {"a": 6.573, "b": 7.039, "c": 21.96, "alpha": 86.77, "beta": 81.6, "gamma": 66.21}, "sites": [["Ca", "2i", 0.0638, 0.2309, 0.8685], ["Ca", "2i", 0.1376, 0.7539, 0.732], ["Ca", "2i", 0.2658, 0.25, 0.4681], ["Ca", "2i", 0.3325, 0.7454, 0.3318], ["Ca", "2i", 0.4754, 0.2307, 0.068], ["Al", "1a", 0, 0, 0], ["Ti", "2i", 0.2009, 0.0015, 0.6], ["Ti", "2i", 0.2006, 0.5015, 0.6002], ["Ti", "2i", 0.398, 0.4944, 0.1988], ["Ti", "2i", 0.398, 0.9939, 0.2006], ["Ta", "1c", 0, 0.5, 0], ["Si", "2i", 0.0672, 0.7547, 0.8727], ["Si", "2i", 0.1381, 0.2515, 0.7278], ["Si", "2i", 0.2636, 0.7497, 0.4724], ["Si", "2i", 0.3342, 0.2483, 0.3274], ["Si", "2i", 0.455, 0.7544, 0.072], ["O", "2i", 0.0131, 0.2442, 0.9725], ["O", "2i", 0.0546, 0.3834, 0.0857], ["O", "2i", 0.0571, 0.1193, 0.6849], ["O", "2i", 0.0698, 0.592, 0.2248], ["O", "2i", 0.0962, 0.0832, 0.1732], ["O", "2i", 0.1011, 0.9091, 0.4258], ["O", "2i", 0.1265, 0.4091, 0.3741], ["O", "2i", 0.1446, 0.883, 0.9171], ["O", "2i", 0.1412, 0.6173, 0.5151], ["O", "2i", 0.1876, 0.7512, 0.6282], ["O", "2i", 0.2153, 0.2507, 0.572], ["O", "2i", 0.2594, 0.3855, 0.6855], ["O", "2i", 0.2527, 0.1154, 0.2849], ["O", "2i", 0.2746, 0.5964, 0.8257], ["O", "2i", 0.294, 0.9146, 0.0265], ["O", "2i", 0.3017, 0.0877, 0.7735], ["O", "2i", 0.3327, 0.4049, 0.975], ["O", "2i", 0.3439, 0.8834, 0.5149], ["O", "2i", 0.3419, 0.6144, 0.1145], ["O", "2i", 0.3863, 0.7471, 0.2279], ["O", "2i", 0.4089, 0.2479, 0.1716], ["O", "2i", 0.4555, 0.3815, 0.2847], ["O", "2i", 0.4563, 0.1196, 0.8849], ["O", "2i", 0.4717, 0.5888, 0.4259], ["O", "2i", 0.4973, 0.0887, 0.3738]], "relaxed_in": "r²SCAN", "starting_structure": "a calculated one from the Materials Project"}, "ground_state": {"method": "r²SCAN", "program": "our DFT code", "energy_above_hull_meV_per_atom": 1, "magnetic_order": "none"}, "run_times": {"this_property": ["Our DFT code, r²SCAN single point with Bader charges (80 atoms, 50 k-points): 86 s on 16 vCPUs (AMD EPYC)."]}}